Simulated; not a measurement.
{"formula": "HfAu", "space_group": "P4/nmm", "property": "surface energy and work function", "of": {"face": "(1 0 1)", "terminations": ["half a plane of Hf, with Hf at 0.62 Å beneath it as cut", "half a plane of Hf, with Au at 0.84 Å beneath it as cut"]}, "method": {"name": "r²SCAN on a slab", "program": "dft", "known_error": "In our r²SCAN tests, work functions were 0.2 eV too low on average and up to 0.7 (37 faces of 16 crystals), and five elements' mean surface energies within 21% of measurement; compounds' are untested."}, "notes": ["The surface stress is rough: in our test on one face of a metal, it went from 0.8 to 1.9 N/m with the mesh and the thickness.", "The cut leaves half of one plane on each side, and a face that ends in a whole plane can have very different values.", "The cut breaks 23.8 Hf–Au (2.85 to 3.30 Å), 15.9 Hf–Hf (3.10 to 3.49 Å) and 7.9 Au–Au (2.95 Å) bonds per nm², for the two new faces together.", "The slab's two sides differ, so its energy and stress are their means, and any pair of numbers is in the order of the terminations.", "The slab is bare and stoichiometric. A learned potential (PET-OMat) chose its cut and starting positions, from which r²SCAN relaxed it, with its middle held. A reconstruction may have been missed, and no other thickness was tried.", "The values leave out spin–orbit coupling."], "values": {"mean_surface_energy_J_per_m2": 2.07, "work_function_eV": [3.63, 3.89], "mean_tensile_surface_stress_averaged_over_directions_N_per_m": 2.4, "outer_atoms_move_out_from_slab_middle_A": [{"Hf": -0.23}, {"Hf": -0.25}]}, "structure": {"origin_choice": 2, "cell": {"a": 3.491, "c": 6.33}, "sites": [["Hf", "2c", 0.25, 0.25, 0.1485], ["Au", "2c", 0.25, 0.25, 0.6278]], "relaxed_in": "r²SCAN", "starting_structure": "a calculated one from the Materials Project", "slab": {"atoms": 40, "thickness_A": 15.3, "surface_cell": {"a": 3.49, "b": 14.46, "gamma": 90.0}}}, "ground_state": {"method": "r²SCAN", "program": "dft", "energy_above_hull_meV_per_atom": 0, "magnetic_order": "none"}, "notes_on_the_results": {"notes": ["Another cut of this face gives 1.98 J/m², as the mean of its two sides."]}, "run_times": {"this_property": ["The learned potential PET-OMat, first guess at the structure, which DFT may not use (4 atoms): 8 s on 4 vCPUs (Intel Xeon).", "The learned potential PET-OMat, screening and relaxations of candidate slabs, 3 runs (at most 112 atoms): from 23 s (1 face) to 2.0 min (14 faces) on 16 vCPUs (AMD EPYC), summing to 2.8 min.", "r²SCAN relaxation in a fixed cell (8 atoms, 121 k-points, cell with vacuum, 5 steps): 21 s on 4 vCPUs (AMD EPYC 9R45).", "r²SCAN relaxation in a fixed cell (20 atoms, 55 k-points, cell with vacuum, 6 steps): 50 s on 16 vCPUs (AMD EPYC).", "r²SCAN single point, 3 runs: from 14 s (8 atoms, 256 k-points, cell with vacuum) to 40 s (4 atoms, 2,816 k-points) on 4 vCPUs (Intel Xeon), summing to 73 s.", "r²SCAN single point (20 atoms, 128 k-points, cell with vacuum): 1.7 min on 16 vCPUs (Intel Xeon).", "r²SCAN relaxation in a fixed cell, 3 runs (cell with vacuum): from 86 s (20 atoms, 66 k-points, 5 steps) to 5.3 min (40 atoms, 33 k-points, 6 steps) on 16 vCPUs (Intel Xeon), summing to 10 min.", "r²SCAN single point, 3 runs (cell with vacuum): from 29 s (20 atoms, 144 k-points) to 5.0 min (40 atoms, 64 k-points) on 16 vCPUs, summing to 10 min.", "r²SCAN single point, 3 runs: from 61 s (4 atoms, 2,736 k-points) to 2.7 min (8 atoms, 1,408 k-points) on 4 vCPUs (Intel Xeon), summing to 5.6 min.", "Together these used 7.3 vCPU-hours.", "These runs were for 5 cuts of its faces together."]}}